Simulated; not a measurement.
{"formula": "Sr2TiO4", "space_group": "I4/mmm", "property": "the phonon spectrum, its stability, and the vibrational entropy and zero-point energy", "method": {"name": "harmonic phonons, starting from the crystal as relaxed in r²SCAN", "program": "dft", "settings": {"functional": "PBEsol"}, "run_in": "PBEsol", "as_run": ["The crystal was first relaxed again in that method, from 13.59 to 13.37 Å³ per atom.", "The LO–TO splitting is from Born charges and ε∞ found by perturbation theory with PBEsol."], "by_quantity": ["standard entropy: PBEsol, harmonic, at 298 K, on the crystal relaxed again in that", "heat capacity: PBEsol, harmonic, at constant volume, at 298 K, on the crystal relaxed again in that", "highest phonon at Γ without LO–TO splitting: PBEsol, harmonic, on the crystal relaxed again in that"], "in_general": "Force constants come from frozen waves, after relaxing the crystal again if the functional is another, and the LO–TO splitting from Born charges. Anharmonicity is left out, so a structure that heat keeps stable can have imaginary modes. Soft modes depend strongly on the cell, and therefore on the functional. Nine in ten simple crystals' entropies lie within 6% of measured ones (76 tests; CRC Handbook; Robie and Hemingway, 1995). The DFT code gives the forces and Born charges. Our own scripts find the force constants and frequencies at the calculated wavevectors. phonopy interpolates between them, and the scripts sum over its modes."}, "notes": ["Harmonic phonons with PBEsol, by frozen waves at 10 distinct wavevectors, interpolated by phonopy from a superlattice that is at least 10 Å across. The crystal was first relaxed again in that method, from 13.59 to 13.37 Å³ per atom. The LO–TO splitting is from Born charges and ε∞ found by perturbation theory with PBEsol.", "Dispersion: every mode's frequency in cm⁻¹ along three lines from Γ, in the reciprocal axes of the conventional cell, up to the wave that doubles the primitive cell. A point with * is interpolated. At ζ = 0 the modes have the field of a long wave along that line."], "structure": {"cell": {"a": 3.889, "c": 12.586}, "sites": [["Sr", "4e", 0, 0, 0.3547], ["Ti", "2a", 0, 0, 0], ["O", "4c", 0, 0.5, 0], ["O", "4e", 0, 0, 0.1578]], "relaxed_in": "r²SCAN", "starting_structure": "a measured one from the Crystallography Open Database"}, "values": {"has_no_imaginary_phonon_by_PBEsol": true, "lowest_optical_phonon_at_Γ_(negative_if_imaginary)_by_PBEsol_in_cm⁻¹": 113, "highest_phonon_at_Γ_without_the_LO_shift_by_PBEsol_in_cm⁻¹": 558, "lowest_phonon_among_the_waves_that_double_the_cell_(negative_if_imaginary)_by_PBEsol_in_cm⁻¹": 69, "most_imaginary_phonon_(negative_or_0_if_there_is_none)_by_PBEsol_in_cm⁻¹": 0, "top_of_the_phonon_spectrum_by_PBEsol_in_cm⁻¹": 815, "mean_phonon_frequency_by_PBEsol_in_cm⁻¹": 293, "ratio_of_the_lowest_phonon_gap's_upper_edge_to_its_lower_(1_if_there_is_no_gap)_by_PBEsol": 1.02, "zero-point_energy_by_PBEsol_in_meV_per_atom": 54.5, "vibrational_entropy_at_298_K_by_PBEsol_in_J/(K·mol_of_atoms)": 23.5, "harmonic_heat_capacity_at_298_K_by_PBEsol_in_J/(K·mol_of_atoms)": 20.6}, "notes_on_the_results": {"notes": ["Structure in PBEsol: {\"group\": \"I4/mmm\", \"cell\": {\"a\": 3.872, \"c\": 12.49}, \"sites\": [[\"Sr\", \"4e\", 0, 0, 0.3548], [\"Ti\", \"2a\", 0, 0, 0], [\"O\", \"4c\", 0, 0.5, 0], [\"O\", \"4e\", 0, 0, 0.1586]]} Neighbours: Sr has 9 O (1 at 2.45, 4 at 2.65 and 4 at 2.74 Å). Ti has 6 O (4 at 1.94 and 2 at 1.98 Å) [TiO₆ octahedron]. O1 has 2 Ti at 1.94 Å (180° apart) and 4 Sr at 2.65 Å. O2 has 1 Ti at 1.98 Å and 5 Sr (1 at 2.45 and 4 at 2.74 Å). The shortest Sr–Ti distance is 3.28 Å, Sr–Sr 3.63 Å and Ti–Ti 3.87 Å.", "Stability: no mode is imaginary at the wavevectors that were calculated, and the interpolation finds none between them, though it can miss a weak instability to a uniform strain.", "At Γ the optical modes are at 113 (×2), 125 (×2), 188 (×2), 203, 212, 227 (×2), 267 (×2), 301, 349, 478, 548 (×2) and 558 cm⁻¹. That is without the field of a longitudinal wave, with which the highest is 724 cm⁻¹. The whole spectrum's top is 815 cm⁻¹.", "On the zone's boundary, where a wave doubles the cell, the lowest mode at each point is 69 cm⁻¹ at q = (0, 0, 1), 81 cm⁻¹ at q = (1/2, 0, 1/2) and 81 cm⁻¹ at q = (1/2, 1/2, 0). The softest has 68% of its kinetic energy on Sr and 23% on Ti, and moves the atoms mostly perpendicular to c. Ti moves furthest. Here q is in the reciprocal axes of the conventional cell.", "Branches, with each element's share of their kinetic energy: 20 from 0 to 600 cm⁻¹ (55% O, 30% Sr, 15% Ti); 1 from 613 to 815 cm⁻¹ (94% O). The gap between them is 13 cm⁻¹ wide, and the frequency of its upper edge is 1.02 times that of its lower edge.", "The mean frequency is 293 cm⁻¹. By element it is 135 for Sr, 313 for Ti and 367 for O. At 298 K the root-mean-square displacement along one axis, averaged over all directions, is 0.082 Å for Sr, 0.064 Å for Ti and 0.091 Å for O.", "The zero-point energy is 54.5 meV per atom, and the vibrational free energy, with it, is 21 meV per atom at 298 K, −80 at 600 K and −270 at 1000 K. At 298 K the entropy is 23.5 and the heat capacity at constant volume 20.6 J/(K·mol of atoms), which is 83% of 3R. These leave out anharmonicity and thermal expansion.", "Along (ζ, 0, 0), ζ = 0: 0 (×3), 113 (×2), 125, 169, 188, 203, 212, 221, 227, 267 (×2), 301, 349, 444, 478, 548, 558, 724; ζ = 1/4*: 72, 78, 104, 109, 121, 147, 167, 184, 191, 239, 249, 265, 272, 282, 349, 366, 466, 471, 527, 543, 762; ζ = 1/2: 80, 103, 103, 139, 139, 156, 161, 178, 186, 228, 269, 276, 298, 338, 370, 417, 461, 473, 519, 531, 763; ζ = 3/4*: 77, 95, 97, 115, 158, 161, 165, 166, 207, 227, 228, 251, 267, 286, 345, 367, 446, 504, 537, 543, 735; ζ = 1: 69 (×2), 97 (×2), 137 (×2), 157, 169, 192 (×2), 197, 242 (×2), 245 (×2), 299, 457, 548 (×2), 600, 613.", "Along (ζ, ζ, 0), ζ = 0: as above; ζ = 1/8*: 55, 58, 91, 103, 116, 147, 160, 200, 225, 227, 232, 243, 261, 281, 337, 351, 451, 474, 537, 550, 749; ζ = 1/4: 82, 89, 111, 116, 118, 167, 177, 181, 204, 211, 262, 291, 341, 347, 361, 375, 460, 462, 507, 550, 786; ζ = 3/8*: 92, 103, 109, 120, 133, 149, 163, 171, 203, 207, 272, 286, 380, 399, 414, 433, 442, 449, 494, 543, 808; ζ = 1/2: 81, 104, 109, 122, 124, 140, 144, 169, 206, 215, 267, 281, 400, 407, 421, 431, 466, 469, 475, 537, 815.", "Along (0, 0, ζ), ζ = 0: 0 (×3), 113 (×2), 125 (×2), 188 (×2), 203, 227 (×2), 233, 267 (×2), 301, 472, 548 (×2), 558, 650; ζ = 1/4*: 24 (×2), 46, 110 (×2), 128 (×2), 188 (×2), 199, 228 (×2), 231, 266 (×2), 301, 470, 548 (×2), 562, 647; ζ = 1/2: 46 (×2), 91, 106 (×2), 132 (×2), 190 (×2), 191, 222, 231 (×2), 260 (×2), 300, 464, 548 (×2), 573, 638; ζ = 3/4*: 62 (×2), 100 (×2), 130, 135 (×2), 181, 192 (×2), 207, 236 (×2), 253 (×2), 299, 459, 548 (×2), 588, 624; ζ = 1: 69 (×2), 97 (×2), 137 (×2), 157, 169, 192 (×2), 197, 242 (×2), 245 (×2), 299, 457, 548 (×2), 600, 613."]}, "run_times": {"this_calculation": ["PBEsol single point, 27 runs: from 2 s (7 atoms, 400 k-points) to 37 s (14 atoms, 128 k-points) on 4 vCPUs, summing to 5.3 min.", "PBEsol single point, 24 runs (28 atoms, 64 k-points): 8 to 35 s each on 16 vCPUs (Intel Xeon), summing to 8.1 min.", "PBEsol relaxation (7 atoms, 100 k-points, 6 steps): 8 s on 4 vCPUs (Intel Xeon).", "PBEsol single point with band energies, 2 runs (7 atoms, 100 k-points): 2 s (bands at 7 k-points) and 3 s (bands at 65 k-points) on 4 vCPUs.", "PBEsol DFPT permittivity and Born charges with their ground state (7 atoms, 147 k-points, 256-point k-mesh for the field's response in a reduced basis): 92 s on 4 vCPUs (Intel Xeon).", "phonopy, phonon spectrum and thermal properties from given force constants (7 atoms): 2 s on 4 vCPUs (Intel Xeon).", "phonopy, phonon dispersion from given force constants (7 atoms): 1 s on 4 vCPUs (Intel Xeon).", "Together these used 2.6 vCPU-hours."]}}